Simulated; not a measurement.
{"formula": "Na2Li2CoTeO6", "space_group": "C2", "property": "magnetic ground state among collinear orders", "method": {"name": "r²SCAN+U (U = 2.3 eV on Co)", "program": "dft", "known_error": "On oxides and halides with a U in our tests, it told rightly whether a magnet has a net moment or is an antiferromagnet in 158 of 184, missed measured ordered moments by 0.3 μB on average, and gave an order to 10 of 11 that really have none. Its competing phases and elements may have used any of our builds. Put on one zero, their energies agreed within 0.13 meV per atom in nine of ten, but about one magnetic run in fifty ended in another state."}, "notes": ["The moments are spins alone, and a site's is that within a sphere whose radius is about 0.4 of its atom's shortest bond.", "A label such as O1 counts that element's sites, in the structure's order.", "The values with spin–orbit coupling rest on a further run, with no atom moved and the spins started along c. All the others leave it out.", "In our tests on oxides, the gap in r²SCAN with a U missed measured ones by 0.5 eV on average, and was about as often too wide as too narrow."], "caution": "Some of these results are doubtful; see the notes after them.", "values": {"magnetic_order": "antiferromagnetic", "kind_of_order_is_decided_in_this_method": false, "net_moment_μB_per_formula_unit": 0.0, "site_moments_μB": {"Co": [2.6, -2.6], "O1": [0.04, -0.04], "O2": [0.04, -0.04], "O3": [0.03, -0.03]}, "with_spin_orbit": {"sizes_of_spin_moments_μB": {"Co": 2.6}}, "without_it_on_the_same_k_points": {"sizes_of_spin_moments_μB": {"Co": 2.6}}, "list_of_orders": [{"order": "the ground state's order (spins opposed in 2/3 of the Co–Co pairs at 5.31 Å, none at 5.39 Å and all at 6.36 Å)", "energy_meV_per_magnetic_atom": -0.4}, {"order": "spins opposed in 2/3 of the Co–Co pairs at 5.31 Å, all at 5.39 Å and none at 6.36 Å", "energy_meV_per_magnetic_atom": -0.4}, {"order": "spins opposed in 2/3 of the Co–Co pairs at 5.31 Å, none at 5.39 Å and none at 6.36 Å", "energy_meV_per_magnetic_atom": -0.3}, {"order": "spins opposed in 2/3 of the Co–Co pairs at 5.31 Å, all at 5.39 Å and all at 6.36 Å", "energy_meV_per_magnetic_atom": -0.3}, {"order": "parallel spins", "energy_meV_per_magnetic_atom": 0}]}, "structure": {"cell": {"a": 5.311, "b": 9.178, "c": 5.392, "beta": 107.07}, "sites": [["Na", "2a", 0, 0, 0], ["Na", "2a", 0, 0.3155, 0], ["Li", "2a", 0, 0.642, 0], ["Li", "2b", 0, 0.172, 0.5], ["Co", "2b", 0, 0.837, 0.5], ["Te", "2b", 0, 0.5046, 0.5], ["O", "4c", 0.2029, 0.6569, 0.7219], ["O", "4c", 0.2207, 0.3515, 0.7011], ["O", "4c", 0.2359, 0.5063, 0.2854]], "relaxed_in": "r²SCAN+U (U = 2.3 eV on Co)", "starting_structure": "a calculated one from the Open Quantum Materials Database"}, "ground_state": {"method": "r²SCAN+U", "program": "dft", "energy_above_hull_meV_per_atom": 1}, "notes_on_the_results": {"notes": ["By their coarse meshes of k-points, the list's energies can be several meV off.", "The lowest orders that were compared lie within 1 meV per magnetic atom of each other, so in this method the crystal would order only below about 10 K, if at all, unless other pairs of spins couple more strongly.", "The magnetic order is undecided, since the lowest states are too close to rank with confidence. One of them has a net moment of 3.0 μB per formula unit, and the values are for another. Spins are opposed in 2/3 of the Co–Co pairs at 5.31 Å and in none at 5.39 Å. The spins form alternating (110) layers, 4.4 Å apart.", "This is the lowest state found from seven collinear starts. The list's distances and energies, per Co, are from rougher runs with fewer k-points, on the structure relaxed from parallel spins. With the full k-points, and relaxed only where that promised a gain, this state lies 0.5 meV per Co below parallel spins. Relaxing this order promised next to no gain, so its structure is the one to which the parallel start relaxed. The gap depends on the order: in r²SCAN+U and on the same k-points, another state, with a net moment of 3.0 μB per formula unit, has a gap that is 0.11 eV narrower. The list leaves out further states, from −0.1 up.", "The electrons with a U may settle in several states, and this is the lowest that a search found in this cell. A run that starts from free atoms' orbitals, with high parallel spins, ends instead in another insulating state. That lies 3 meV per atom above the lowest state that a search of the orbitals finds, with both on a starting guess that a learned potential had relaxed and DFT hadn't."]}}